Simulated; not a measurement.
{"formula": "Pd2TiSn", "space_group": "Fm-3m", "property": "optical response and colour of a metal", "method": {"name": "r²SCAN", "program": "dft", "known_error": "In our tests on 21 metals, its reflectance near 633 nm missed the measured one by 4 percentage points in the median, but by 19 to 28 in copper, TiN and AuAl₂, and in an earlier test by 38 in VN."}, "notes": ["The spectrum is that of independent particles, without local fields or spin–orbit coupling. The free electrons' damping isn't calculated, but taken as 0.1 eV. The transitions between bands are smeared by 0.1 eV, and their lifetimes, which would smooth peaks and dips, are left out.", "A reflectance is a flat surface's at normal incidence, and the colour is that of its mirror reflection in daylight. They and ε are means over polarisations. The film is free-standing and has that mean ε, and the sunlight is AM1.5G. The sphere is far smaller than the wavelength, and a value for a range is a mean over photon energy. The dip is the lowest clear local minimum from 390 to 750 nm, and its place is only rough.", "The lowest plasmon is taken as the first energy at which ε₁ rises through zero with an ε₂ under 2, or under 5 if that zero is sharp. The strongest peak of energy loss can lie far higher. Over 8 eV ε₁ often grazes zero, so the plasmon can be many eV wide, and another zero could have counted. Its energy hasn't been tested against measurement."], "values": {"unscreened_plasma_energy_of_free_electrons_eV": 3.75, "lowest_plasmon_eV": 13.27, "interband_onset_eV": null, "reflectance_percent": {"450 nm": 44, "550 nm": 51, "633 nm": 44, "650 nm": 43}, "permittivity_at_633_nm": {"ε1": 12, "ε2": 15}, "dip_in_reflectance": {"wavelength_nm": 390, "reflectance_percent": 41}, "interband_ε2": {"0.5 eV": 21, "0.75 eV": 23, "1 eV": 29, "1.25 eV": 20, "1.5 eV": 14, "2 eV": 16, "3 eV": 13, "5 eV": 9.4}, "colour_CIELAB": {"L*": 75, "a*": -5, "b*": 5, "C*": 7}, "sunlight_absorbed_by_an_opaque_piece_percent": 51, "daylight_through_a_10_nm_film_percent": 23, "absorption_of_a_small_sphere_in_water_um2_per_um3": {"400 to 700 nm": 12, "700 to 1350 nm": 6.5}, "mean_interband_ε2_from_800_to_2500_nm": 22}, "structure": {"cell": {"a": 6.418}, "sites": [["Pd", "8c", 0.25, 0.25, 0.25], ["Ti", "4a", 0, 0, 0], ["Sn", "4b", 0.5, 0.5, 0.5]], "relaxed_in": "r²SCAN", "starting_structure": "a calculated one from the Materials Cloud three-dimensional crystals database, as copied in the data set Massive Atomic Diversity"}, "ground_state": {"method": "r²SCAN", "program": "dft", "energy_above_hull_meV_per_atom": 25, "magnetic_order": "none"}, "notes_on_the_results": {"notes": ["The mean ε₁ first rises through zero at 0.67 eV, but with an ε₂ of 26 that is too damped to count as a plasmon. The lowest zero that is sharp, or has little loss, is the plasmon at 13.27 eV.", "Up to 8 eV, the mean ε₂ of the transitions between bands has local peaks of 29 at 1.0 eV, 21 at 2.2 eV and 22 at 3.9 eV. It is already over 1 at 0.3 eV, the lowest energy that is looked at, so no onset is given. A clear window, in which it stays under 1 just above the plasmon, is looked for only where the plasmon lies under 5 eV.", "Between 0.5 and 5 eV, a small sphere of it in water absorbs with its most prominent peak at 1.52 eV, where its cross-section for each volume is 8.8 μm² per μm³ and ε is 4.1 + 14i. By 5 eV that cross-section has risen further, to 55. The sphere's plasmon needs ε₁ near −3.5 and a small ε₂."]}, "run_times": {"this_property": ["r²SCAN single point with independent-particle optics (4 atoms, 1,024 k-points, 36 empty bands): 60 s on 4 vCPUs (Intel Xeon)."]}}